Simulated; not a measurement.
{"formula": "SrTa4O11", "space_group": "P6_322", "property": "surface energy and band edges", "of": {"face": "(1 0 -1 0)", "termination": "2 O, with 2 O at 0.34 Å and 2 Ta at 0.42 Å beneath it as cut"}, "method": {"name": "r²SCAN on a slab, with HSE06 for the band edges that are marked so", "program": "dft", "known_error": "In our tests on ten faces, ionisation energies were on average 0.4 eV off in HSE06 and 0.8 in r²SCAN, and up to 1.1 and 1.7 too low (MgO), and seven faces' affinities 0.3 and 0.4 eV off on average, and up to 0.9 and 1.2; the surface energy is untested."}, "notes": ["The band edges are the crystal's own, and leave out the face's states in the gap.", "The cut breaks 15.5 Ta–O (1.98 to 2.50 Å) and 5.2 Sr–O (2.52 Å) bonds per nm², for the two new faces together.", "The slab is bare and stoichiometric. A learned potential (PET-OMat) chose its cut and starting positions, from which r²SCAN relaxed it, with its middle held. A reconstruction may have been missed.", "The remaining notes are on the crystal's structure and ground state.", "In a wide-gap oxide of Ti, V, Nb, Ta, Mo or W, the gap in r²SCAN is typically 0 to 15% below the measured edge of absorption, by our tests.", "With spin–orbit coupling a gap in r²SCAN is usually too narrow, so it needn't be nearer the real one than the gap without."], "caution": "Some of these results are doubtful; see the notes after them.", "values": {"surface_energy_J_per_m2": 1.33, "ionisation_energy_eV": 7.1, "electron_affinity_eV": 3.05, "ionisation_energy_hse06_eV": 7.83, "electron_affinity_hse06_eV": 2.74, "gap_at_face_eV": 3.47, "filled_surface_states_above_valence_top_eV": 0.58, "tensile_surface_stress_averaged_over_directions_N_per_m": 2.3, "outer_atoms_move_out_from_slab_middle_A": {"O": 0.28}}, "structure": {"cell": {"a": 6.263, "c": 12.356}, "sites": [["Sr", "2c", "1/3", "2/3", 0.25], ["Ta", "2d", "1/3", "2/3", 0.75], ["Ta", "6g", 0.6433, 0, 0], ["O", "4f", "1/3", "2/3", 0.0342], ["O", "6g", 0.2448, 0, 0], ["O", "12i", 0.0624, 0.4343, 0.6542]], "relaxed_in": "r²SCAN", "starting_structure": "a measured one from the Crystallography Open Database", "slab": {"atoms": 96, "thickness_A": 16.3, "surface_cell": {"a": 6.26, "b": 12.36, "gamma": 90.0}}}, "ground_state": {"method": "r²SCAN", "program": "dft", "energy_above_hull_meV_per_atom": 0, "magnetic_order": "none"}, "notes_on_the_results": {"notes": ["The surface stress isn't converged with thickness: a thinner slab gives 1.0 N/m.", "The values leave out spin–orbit coupling, which takes the crystal's gap from 4.05 to 3.84 eV, and can move both band edges."]}, "run_times": {"this_property": ["The learned potential PET-OMat, first guess at the structure, which DFT may not use (32 atoms): 7 s on 4 vCPUs (AMD EPYC).", "The learned potential PET-OMat, screening and relaxations of candidate slabs, 5 runs: from 3.7 min (at most 128 atoms, 1 face) to 11 min (at most 200 atoms, 4 faces) on 16 vCPUs, summing to 33 min.", "r²SCAN relaxation in a fixed cell, 8 runs (cell with vacuum): from 3.4 min (64 atoms, 6 k-points, 5 steps) to 59 min (192 atoms, 4 k-points, 9 steps) on 16 vCPUs (AMD EPYC), summing to 2.8 h.", "r²SCAN single point, 13 runs: from 25 s (96 atoms, 2 k-points, cell with vacuum) to 20 min (160 atoms, 8 k-points, cell with vacuum) on 16 vCPUs, summing to 81 min.", "r²SCAN single point, 5 runs: from 30 s (32 atoms, 40 k-points) to 40 s (32 atoms, 48 k-points) on 4 vCPUs (AMD EPYC), summing to 2.9 min.", "r²SCAN single point, 2 runs (160 atoms, 36 k-points, cell with vacuum): 37 to 38 min each on 32 vCPUs (AMD EPYC).", "r²SCAN single point with band energies, 4 runs (cell with vacuum): from 7.1 min (96 atoms, 8 k-points, bands at 14 k-points) to 37 min (192 atoms, 4 k-points, bands at 12 k-points) on 16 vCPUs (AMD EPYC), summing to 93 min.", "r²SCAN single point with band energies, 2 runs (32 atoms, bands at 1 k-point): 11 s (18 k-points) and 12 s (32 k-points) on 4 vCPUs (AMD EPYC).", "HSE06 single point with band energies (32 atoms, 18 k-points, bands at 4 k-points): 3.6 min on 16 vCPUs (Intel Xeon).", "HSE06 single point (64 atoms, 2 k-points, cell with vacuum): 8.1 min on 16 vCPUs (AMD EPYC).", "HSE06 single point, 2 runs (2 k-points, cell with vacuum): 14 min (96 atoms) and 42 min (128 atoms) on 32 vCPUs (AMD EPYC).", "Together these used 173 vCPU-hours.", "These runs were for 6 cuts of its faces together."]}}